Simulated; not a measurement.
{"formula": "Sr2Pd6P", "space_group": "C2/m", "property": "Bader charges", "method": {"name": "r²SCAN, with Bader's analysis of the density", "program": "our DFT code", "known_error": "In our tests on over 100 crystals, our DFT code's and VASP's mean charges of an element differed by 0.01 e in the median, and by about 0.3 e at most, in perchlorates, where our DFT code's match a calculation with all the electrons."}, "notes": ["Sites are numbered by element in the order of the structure's list, and are given only where an element's atoms differ by 0.05 e or more.", "A Bader charge is not an oxidation state: in a salt it's usually smaller, and in an alloy it also counts how the atoms share the space.", "Our own script averages the atoms' charges, and gives any maximum of the density on a bond between two like atoms of a non-metal or metalloid to those atoms.", "Electrons between the atoms, as in an electride, count as an atom's unless the density has a maximum there."], "values": {"mean_charges_e": {"Sr": 1.35, "Pd": -0.42, "P": -0.15}, "charges_of_unlike_sites_e": {"Pd1": -0.37, "Pd2": -0.45}, "mean_basin_volumes_Å3": {"Sr": 16.7, "Pd": 19.7, "P": 14.9}}, "structure": {"cell": {"a": 10.163, "b": 5.791, "c": 5.899, "beta": 106.37}, "sites": [["Sr", "4i", 0.3674, 0, 0.1822], ["Pd", "4i", 0.1161, 0, 0.7028], ["Pd", "8j", 0.1392, 0.249, 0.3001], ["P", "2a", 0, 0, 0]], "relaxed_in": "r²SCAN", "starting_structure": "a calculated one from the Alexandria database"}, "ground_state": {"method": "r²SCAN", "program": "our DFT code", "energy_above_hull_meV_per_atom": 79, "magnetic_order": "none"}, "run_times": {"this_property": ["Our DFT code, r²SCAN single point with Bader charges (9 atoms, 540 k-points): 25 s on 16 vCPUs (Intel Xeon)."]}}